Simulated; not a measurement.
{"formula": "BaPt2In2", "space_group": "P4/nmm", "property": "electric field gradients and quadrupole couplings", "method": {"name": "r²SCAN", "program": "dft", "known_error": "These runs use's own PAW data, which differ from the ground state's."}, "notes": ["The gradients are for atoms at rest. Vzz is the tensor's principal value of largest size. A coupling is the size of eQVzz/h, for the isotope's tabulated quadrupole moment Q (Stone, IAEA, INDC(NDS)-0833, 2021). A site's number counts its element's sites in the structure's order.", "Spin–orbit coupling is left out, which can move the gradients at and beside Pt and In. In our tests it moved some heavy elements' by next to nothing, and Bi's in Bi₂Se₃ by over half.", "At Ba, In1 and In2, a coarser mesh of k-points may change the gradient by up to a quarter, or by 0.04 × 10²¹ V/m² where it is small."], "values": {"sites": {"Ba": {"Vzz_1e21_V_per_m2": -0.1, "asymmetry": 0.0, "isotope": "137Ba", "quadrupole_coupling_size_MHz": 0.56, "highest_NQR_line_MHz": 0.28}, "Pt1": {"Vzz_1e21_V_per_m2": 20.1, "asymmetry": 0.0, "Vzz_axis": "along c"}, "Pt2": {"Vzz_1e21_V_per_m2": -9.18, "asymmetry": 0.0, "Vzz_axis": "along c (towards a neighbouring In)"}, "In1": {"Vzz_1e21_V_per_m2": 3.66, "asymmetry": 0.0, "isotope": "115In", "quadrupole_coupling_size_MHz": 68.3, "highest_NQR_line_MHz": 11.4}, "In2": {"Vzz_1e21_V_per_m2": -5.89, "asymmetry": 0.0, "isotope": "115In", "quadrupole_coupling_size_MHz": 110, "highest_NQR_line_MHz": 18.3}}}, "structure": {"origin_choice": 2, "cell": {"a": 4.808, "c": 10.625}, "sites": [["Ba", "2c", 0.25, 0.25, 0.2366], ["Pt", "2a", 0.75, 0.25, 0], ["Pt", "2c", 0.25, 0.25, 0.6262], ["In", "2b", 0.75, 0.25, 0.5], ["In", "2c", 0.25, 0.25, 0.881]], "relaxed_in": "r²SCAN", "starting_structure": "a calculated one from the Alexandria database"}, "ground_state": {"method": "r²SCAN", "program": "dft", "energy_above_hull_meV_per_atom": 0, "magnetic_order": "none"}, "notes_on_the_results": {"notes": ["By Löwdin's projections in the DFT code, Pt1's d orbitals hold 9.17 electrons, and dxy + dx²−y² − (dxz + dyz)/2 − dz² is −0.06, with z along the axis of Vzz; Pt2's d orbitals hold 9.14 electrons, and dxy + dx²−y² − (dxz + dyz)/2 − dz² is −0.01, with z along the axis of Vzz. These counts move charge from anions to cations, so they compare only between sites with like neighbours, and to about 0.03 electron. A positive imbalance makes Vzz more positive, but uneven p orbitals, which aren't counted, often outweigh it.", "The gradient at Pt1 and Pt2 is what is left of large parts that cancel.", "We haven't compared a gradient at Pt1 and Pt2 with measurement, so the known error doesn't cover it."]}, "run_times": {"this_property": ["r²SCAN single point with electric field gradients (10 atoms, 1,620 k-points): 3.0 min on 4 vCPUs (Intel Xeon).", "r²SCAN single point with electric field gradients on a coarser k-mesh as a check (10 atoms, 768 k-points): 44 s on 4 vCPUs (Intel Xeon).", "r²SCAN single point (10 atoms, 384 k-points): 45 s on 4 vCPUs (Intel Xeon).", "Together these used 18 vCPU-minutes."]}}